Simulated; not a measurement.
{"formula": "SrCuAs", "space_group": "P6_3/mmc", "property": "point defect", "of": {"defect": "interstitial As"}, "method": {"name": "HSE06 supercell at one k-point, with the atoms held where r²SCAN left them after a search in PBEsol, and corrected for its size", "program": "VASP 6.6.1, with our DFT code for the band gap and the permittivities, and pydefect 0.10.1 for the correction", "known_error": "This sort of defect wasn't checked systematically, but donors' levels deeper than 0.1 eV were 0.3 eV from measured ones on average, and anion vacancies' 0.5 eV."}, "notes": ["Charges from −1 to −3 were calculated, in a supercell of 48 atoms whose images lie 11.2 Å apart. There, at one mean-value k-point, away from Γ, VASP relaxed eight defect structures with PBEsol, and then, with r²SCAN, the best at each charge that the defect held. A relaxation stops, often at its first step in the second functional, once it is predicted to gain under 4 meV more in the first or 8 meV in the second, and that gain is counted. One that runs out of steps may have up to 50 meV left. The size correction (after Kumagai and Oba) uses a static permittivity of 16.5 to 19.2 by axis.", "A shallow level's depth isn't the hybrid's own, since the model takes its mass and permittivity from the study in r²SCAN."], "caution": "Some of these results are doubtful; see the notes after them.", "values": {"host_band_gap_eV": 0.54, "stable_charges": [0, -1], "further_charges_may_be_stable": true, "transition_levels": [{"charges": "0/-1", "above_valence_band_eV": 0.0, "below_conduction_band_eV": 0.54, "kind": "shallow acceptor"}]}, "structure": {"cell": {"a": 4.248, "c": 8.566}, "sites": [["Sr", "2a", 0, 0, 0], ["Cu", "2c", "1/3", "2/3", 0.25], ["As", "2d", "1/3", "2/3", 0.75]], "relaxed_in": "r²SCAN", "starting_structure": "a calculated one from the Materials Project"}, "ground_state": {"method": "r²SCAN", "program": "our DFT code", "energy_above_hull_meV_per_atom": 0, "magnetic_order": "none"}, "notes_on_the_results": {"notes": ["VASP then ran HSE06 on two of the defect's structures and on the perfect cell, with the atoms held. Those are the states that were stable in r²SCAN or might become so, and the hybrid hasn't tested any other charge. The valence-band top is the perfect cell's highest level, moved by r²SCAN's step from its k-point to the true top, and the gap of 0.5 eV is HSE06's by our DFT code.", "As the Fermi level rises through the gap, the defect's charge goes from 0 to −1. (0/−1) is shallow: no supercell had that charge, and a hydrogen-like model with a calculated band mass of 0.22 free-electron masses binds it by under 0.01 eV. No positive state was found to be stable in the gap.", "Counting from the valence-band top, the study from r²SCAN's energies, in the same gap, has (0/−1) shallow, under 0.01 eV from the valence-band top by a hydrogen-like model.", "At a charge of −1, it has 1 As at 2.42 Å, 4 Cu at 2.53 to 2.90 Å and 3 Sr at 2.84 to 2.87 Å, and one As atom has moved 1.2 Å away from it.", "No run was made at a charge of 0, so a deeper state there isn't ruled out. No run was made at a positive charge, since the search stops where PBEsol shows no level of the defect's own for more holes, so such a state isn't ruled out.", "Only its likeliest places were calculated, so a lower one may have been missed. With so narrow a gap in r²SCAN the bands are far from parabolic, so the band mass is rough, and so is a shallow level's depth. Only the nearest neighbours are listed, so longer bonds may be left out.", "The remaining notes are on the crystal's structure and ground state.", "In r²SCAN, a gap as narrow as this crystal's is often half the real one, or less."]}, "run_times": {"this_property": ["Our DFT code, r²SCAN single point (6 atoms, 81 k-points): 6 s on 4 vCPUs (AMD EPYC).", "Our DFT code, HSE06 single point with band energies, 2 runs (6 atoms, 196 k-points): 44 s (bands at 3 k-points) and 57 s (bands at 1 k-point) on 16 vCPUs (AMD EPYC).", "Our DFT code, r²SCAN single point with band energies (6 atoms, 196 k-points, bands at 4 k-points): 8 s on 4 vCPUs (AMD EPYC).", "Our DFT code, r²SCAN DFPT Γ-point phonons, permittivity and Born charges with their ground state (6 atoms, 405 k-points, further k-points of its own for the field's response): 66 s on 16 vCPUs (AMD EPYC).", "pydefect, finite-size charge corrections, 13 runs: 2 to 3 s each on 4 vCPUs, summing to 28 s.", "Its runs, timed or not, include those on the perfect crystal, and the semilocal search for the defect's structures."]}}